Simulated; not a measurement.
{"formula": "Ti5Pd4Cu", "space_group": "Pmmm", "property": "Bader charges", "method": {"name": "r²SCAN, with Bader's analysis of the density", "program": "our DFT code", "known_error": "In our tests on over 100 crystals, our DFT code's and VASP's mean charges of an element differed by 0.01 e in the median, and by about 0.3 e at most, in perchlorates, where our DFT code's match a calculation with all the electrons."}, "notes": ["Sites are numbered by element in the order of the structure's list, and are given only where an element's atoms differ by 0.05 e or more.", "A Bader charge is not an oxidation state: in a salt it's usually smaller, and in an alloy it also counts how the atoms share the space.", "Our own script averages the atoms' charges, and gives any maximum of the density on a bond between two like atoms of a non-metal or metalloid to those atoms.", "Electrons between the atoms, as in an electride, count as an atom's unless the density has a maximum there.", "The remaining notes are on the crystal's structure and ground state.", "r²SCAN can give a metal moments that are too large, or that the real one lacks, and can choose the wrong order."], "caution": "The crystal's structure or ground state is in some doubt; see the notes after the results.", "values": {"mean_charges_e": {"Ti": 1.21, "Pd": -1.27, "Cu": -0.94}, "charges_of_unlike_sites_e": {"Ti1": 1.24, "Ti2": 1.26, "Ti3": 1.14}, "mean_basin_volumes_Å3": {"Ti": 10.9, "Pd": 20.1, "Cu": 16.4}}, "structure": {"cell": {"a": 2.823, "b": 3.844, "c": 13.976}, "sites": [["Ti", "1a", 0, 0, 0], ["Ti", "2q", 0, 0, 0.2019], ["Ti", "2q", 0, 0, 0.4064], ["Pd", "2t", 0.5, 0.5, 0.1015], ["Pd", "2t", 0.5, 0.5, 0.3048], ["Cu", "1h", 0.5, 0.5, 0.5]], "relaxed_in": "r²SCAN", "starting_structure": "a calculated one from the Alexandria database"}, "ground_state": {"method": "r²SCAN", "program": "our DFT code", "energy_above_hull_meV_per_atom": 49, "magnetic_order": "antiferromagnetic", "kind_of_order_is_decided_in_this_method": false}, "notes_on_the_results": {"notes": ["The remaining notes are on the crystal's structure and ground state.", "The crystal's relaxation began in space group P4/mmm with 10 atoms in the primitive cell, and didn't keep that symmetry.", "The magnetic order is undecided, since the lowest states are too close to rank with confidence."]}, "run_times": {"this_property": ["Our DFT code, r²SCAN single point with Bader charges (20 atoms, 324 k-points, spin-polarised): 39 s on 16 vCPUs (AMD EPYC)."]}}